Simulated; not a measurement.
{"formula": "Te", "space_group": "R-3m", "property": "Bader charges", "method": {"name": "r²SCAN+rVV10, with Bader's analysis of the density", "program": "our DFT code", "known_error": "In our tests on over 100 crystals, our DFT code's and VASP's mean charges of an element differed by 0.01 e in the median, and by about 0.3 e at most, in perchlorates, where our DFT code's match a calculation with all the electrons."}, "notes": ["Sites are numbered by element in the order of the structure's list, and are given only where an element's atoms differ by 0.05 e or more.", "A Bader charge is not an oxidation state: in a salt it's usually smaller, and in an alloy it also counts how the atoms share the space.", "Our own script averages the atoms' charges, and gives any maximum of the density on a bond between two like atoms of a non-metal or metalloid to those atoms.", "The values leave out spin–orbit coupling.", "The remaining notes are on the crystal's structure and ground state.", "The ground state's two gaps alone don't show whether spin–orbit coupling has inverted the bands.", "With spin–orbit coupling a gap in r²SCAN+rVV10 is usually too narrow, unless the bands are inverted, so it needn't be nearer the real one than the gap without."], "caution": "The crystal's structure or ground state is in some doubt; see the notes after the results.", "structure": {"cell": {"a": 4.192, "c": 20.224}, "sites": [["Te", "3a", 0, 0, 0], ["Te", "6c", 0, 0, 0.2428]], "relaxed_in": "r²SCAN+rVV10", "starting_structure": "a calculated one from the Open Quantum Materials Database"}, "values": {"mean_charges_e": {"Te": 0.0}, "charges_of_unlike_sites_e": {"Te1": 0.41, "Te2": -0.21}, "mean_basin_volumes_Å3": {"Te": 34.2}}, "ground_state": {"method": "r²SCAN+rVV10", "program": "our DFT code", "energy_above_hull_meV_per_atom": 88, "magnetic_order": "none"}, "notes_on_the_results": {"notes": ["The remaining notes are on the crystal's structure and ground state.", "The crystal lies 88 meV per atom above another structure of this formula, a measured one (COD 9008580) in space group P3_221, whose strongest bonds, judged by their lengths, form chains.", "In r²SCAN+rVV10, a gap as narrow as this crystal's is often half the real one, or less."]}, "run_times": {"this_property": ["Our DFT code, r²SCAN+rVV10 single point with Bader charges (3 atoms, 392 k-points): 7 s on 4 vCPUs (AMD EPYC)."]}}